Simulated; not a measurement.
{"title": "Diffusion of Be through Mo₂C, by Mo vacancies", "series": ["Be in conducting carbides, on a metal's site", "Guests in Mo₂C, on the Mo site"], "method": "Plane-wave PAW DFT in our DFT code, in a neutral periodic cell of the ideal crystal, of fixed size, at 0 K, with no zero-point energy or spin–orbit coupling. The learned potential PET-OMat-S 1.0 proposed starting structures, and gives none of the values. r²SCAN relaxed them with quicker settings: a 2×2×2 k-mesh, a smearing of 0.2 eV, coarser grids, larger cores for a host's late metals, and plane waves that fade out around 390 eV. r²SCAN's energies are single points at those structures, on a 6×6×5 mesh (interpolated from a coarser one) with that cutoff at 450 eV and a search for lower electronic and magnetic states, and are extrapolated from a smearing of 0.1 eV to none. PBEsol, RPBE and optB86b-vdW gave single points on the coarse mesh, with spin only where r²SCAN has moments and with those structures stretched to each one's own lattice, and take r²SCAN's correction for the mesh.", "search": "The potential found 49 forms and tried 128 paths between them. r²SCAN then made 27 relaxations, screened the saddles that could matter by single points, and made 19 climbing-image elastic bands, from bent starts. No saddle's vibrations were calculated. The search allows one vacancy, within 5.6 Å of the guest, and at most one host atom on a wrong site, so it leaves out clusters of vacancies. This is diffusion through the perfect lattice, while in a real film grain boundaries are often much faster.", "definitions": "The migration barrier is the highest saddle of the lowest path found on which the guest can travel without end, over the defect's lowest form. The pair has to travel as a whole, so the vacancy must also get round the guest, or leave it and come back. A binding energy is positive where the two attract. The activation energies are the highest saddle over the lone guest on its site, with and without the cost of making the vacancy, and hold at low temperature while few guests are paired. But where a vacancy costs less than the binding energy, most guests on these sites are paired in equilibrium, so the one with equilibrium vacancies counts from the pair, and equals the migration barrier. Clusters aren't allowed for. A guest that prefers another sort of site has to pay that difference too. A removed host atom goes to a reservoir at either of two limits. Each is where the host meets that pure element (body-centred cubic Mo; diamond) or, if that comes first, where the other element's vacancies cost nothing. Each method has its own limits, which are named as in r²SCAN. These are outer bounds, which ignore antisites, the host's other compounds and any that the guest would form. A relaxation volume is by how much the defect would swell the crystal at a fixed shape (which the bulk modulus also assumes), and directions are on the conventional cell's three axes.", "known_errors": "Against measurements, the main method's activation energies with equilibrium vacancies, taken at a pure element's chemical potential or midway between the two and not at these records' narrower limits, were 51% off on average (2.25 eV, and at worst 101% too high, for Mo in MoSi₂) for 10 cases in TiC, ZrC, NbC, NiAl, MoSi₂, TiSi₂, CoSi₂ and TiN, and 9 were too high. That misses our mark for the values. The other functionals erred alike. The cell's size and the search's limits explain a part. The rest, which wasn't tested, is probably that real samples are off stoichiometry, and diffuse by clusters of defects or along boundaries. So diffusion in a real film may be many decades faster. The barrier wasn't checked apart from the other terms. In tests, a final mesh 1.6 times as dense moved 9 barriers by 0.01 eV on average (0.4% of their size, and 0.03 eV at most), and 21 vacancies' formation energies by 0.03 eV on average (1.4% of their size, and 0.13 eV at most). Cells of twice the size moved 14 barriers by 0.09 eV on average (3.0% of their size, and 0.39 eV at most), and 12 vacancies' formation energies by 0.07 eV on average (2.3% of their size, and 0.29 eV at most). VASP in our DFT code's place moved 7 barriers by 0.01 eV on average (0.3% of their size, and 0.02 eV at most), and 4 vacancies' formation energies by 0.01 eV on average (0.3% of their size, and 0.02 eV at most). The search can miss a lower path or form. Of 53 routes that a test searched again, twice as hard and with other potentials, 4 ended with a saddle or a resting form over 0.1 eV lower, and 2 with one that much higher, by up to 23% of the barrier. Binding energies are less sure in proportion. The denser mesh moved 7 of them by 0.03 eV on average (9% of their size, and 0.06 eV at most), and the larger cells moved 10 by 0.04 eV (10%, and 0.14 eV at most).", "host": {"name": "Mo₂C", "structure": "anti-α-PbO₂ type", "space_group": "Pbcn (60)", "r²SCAN lattice constants, Å": [4.725, 6.052, 5.209], "r²SCAN bulk modulus, GPa": 308, "supercell": "144 sites, at least 12.05 Å from their images", "formation energy, eV per atom": {"r²SCAN": -0.17, "PBEsol": -0.2, "RPBE": -0.18, "optB86b-vdW": -0.19}, "r²SCAN mean Bader charges, e": {"Mo": 0.8, "C": -1.61}, "r²SCAN chemical potentials, in eV from the pure elements'": {"Mo-rich": {"Mo": 0.0, "C": -0.51}, "C-rich": {"Mo": -0.25, "C": 0.0}}}, "values": {"migration barrier, eV": {"r²SCAN": 2.45, "PBEsol": 2.47, "RPBE": 2.39, "optB86b-vdW": 2.34}, "vacancy's formation energy, eV": {"against pure Mo": {"r²SCAN": 2.52, "PBEsol": 2.93, "RPBE": 2.46, "optB86b-vdW": 2.77}, "Mo-rich": {"r²SCAN": 2.52, "PBEsol": 2.93, "RPBE": 2.46, "optB86b-vdW": 2.77}, "C-rich": {"r²SCAN": 2.27, "PBEsol": 2.63, "RPBE": 2.19, "optB86b-vdW": 2.49}}, "activation energy with equilibrium vacancies, eV": {"Mo-rich": {"r²SCAN": 4.65, "PBEsol": 5.11, "RPBE": 4.57, "optB86b-vdW": 4.83}, "C-rich": {"r²SCAN": 4.4, "PBEsol": 4.8, "RPBE": 4.29, "optB86b-vdW": 4.55}}, "binding energy of the lowest pair, eV": {"r²SCAN": 0.32, "PBEsol": 0.29, "RPBE": 0.28, "optB86b-vdW": 0.28}, "activation energy at a fixed concentration of vacancies, eV": {"r²SCAN": 2.13, "PBEsol": 2.18, "RPBE": 2.11, "optB86b-vdW": 2.06}, "r²SCAN binding energy of a pair 5.65 Å apart, partly with the quicker settings, eV": 0.0, "the path's highest hop that moves the guest": {"in which": "the guest moves 3.56 Å", "its top over the lowest pair, eV": {"r²SCAN": 1.17, "PBEsol": 1.16, "RPBE": 1.11, "optB86b-vdW": 1.11}}, "directions": "That barrier is for travel along [0 0 1] or any equivalent. A vacancy that goes further than 5.6 Å from the guest wasn't tried, and might open more directions at that barrier.", "migration barrier within the (0 1 0) plane or any equivalent (an upper bound), eV": {"r²SCAN": 2.79, "PBEsol": 2.87, "RPBE": 2.69, "optB86b-vdW": 2.76}, "migration barrier in all three dimensions (an upper bound), eV": {"r²SCAN": 2.88, "PBEsol": 3.04, "RPBE": 2.85, "optB86b-vdW": 2.91}, "agreement": "r²SCAN, PBEsol, RPBE and optB86b-vdW put the migration barrier from 2.34 to 2.47 eV, a spread of 5% of r²SCAN's value."}, "rates": {"about": "Each is log₁₀ of a rate in s⁻¹, as ν exp(−E/kT) with that functional's energy. ν is 3.3 THz, the frequency in a sine-shaped well of the limiting hop's r²SCAN height, length and mass. That leaves out the entropy and the number of equivalent hops, which can add two or more decades, and an error of 0.1 eV is 0.75 decades at 400 °C.", "one pair's passages over the highest saddle": {"100 °C": {"r²SCAN": -20.5, "PBEsol": -20.8, "RPBE": -19.7, "optB86b-vdW": -19.1}, "400 °C": {"r²SCAN": -5.8, "PBEsol": -6.0, "RPBE": -5.4, "optB86b-vdW": -5.0}, "800 °C": {"r²SCAN": 1.0, "PBEsol": 0.9, "RPBE": 1.3, "optB86b-vdW": 1.5}}}, "the lowest form, in r²SCAN": {"form": "The guest is on a site of Mo, 0.35 Å from its centre. Empty site: Mo (3.2 Å from the guest).", "guest's nearest atoms' distances, Å": {"C": [1.92, 1.93, 1.96]}, "guest's Bader charge, e": 1.61, "guest's Bader volume, Å³": 2.5, "guest's moment, μB": 0.0, "relaxation volume, Å³": -8.8, "atoms around the guest (x y z from it, Å)": "C -0.83 1.56 -0.73; C -0.79 0.10 1.76; C 1.37 -1.24 -0.67; Mo -2.05 -1.41 0.97; Mo -2.12 0.17 -1.64; Mo -2.07 1.58 0.96; Mo 0.27 -1.44 -2.46; Mo 0.27 -2.87 0.12; Mo 0.30 1.60 -2.47; Mo 2.59 0.19 -1.65; Mo 0.25 -1.44 2.78; Mo 0.34 1.57 2.71; Mo 2.66 -1.41 0.95; Mo 0.26 3.16 0.18; C -0.89 0.11 -3.35"}, "the highest saddle, in r²SCAN": {"on a hop in which": "an atom of Mo moves 3.07 Å", "that atom's nearest atoms' distances, Å": {"C": [2.08, 2.22, 2.49], "Be": [2.41], "Mo": [2.64]}, "guest's nearest atoms' distances, Å": {"C": [1.84, 1.92, 1.99]}, "guest's Bader charge, e": 1.62, "guest's Bader volume, Å³": 2.1, "guest's moment, μB": 0.01, "relaxation volume, Å³": -10.2, "atoms around the guest (x y z from it, Å)": "C -0.88 0.15 1.61; C -0.59 1.50 -1.04; C 1.25 -1.21 -0.96; Mo 1.75 0.74 -1.48; Mo -2.08 -1.37 0.76; Mo -2.03 1.63 0.68; Mo -2.05 0.25 -1.84; Mo 0.22 -2.84 -0.10; Mo 0.20 -1.40 2.55; Mo 2.57 -1.32 0.67; Mo 0.30 1.62 2.51; Mo 0.18 -1.43 -2.73; Mo 0.30 3.11 -0.15; Mo 2.68 1.72 0.80"}, "path": {"about": "Energies here are r²SCAN's with the quicker settings, over form A, which is the lowest with the final ones. These hops can be repeated without end, and each round advances the guest by 2.6 Å along [0 0 1] on average.", "forms": {"A": {"energy, eV": 0.0, "form": "The guest is on a site of Mo, 0.35 Å from its centre. Empty site: Mo (3.2 Å from the guest)."}, "B": {"energy, eV": 0.46, "form": "The guest is on a site of Mo, 0.38 Å from its centre. Empty site: Mo (2.6 Å from the guest)."}, "C": {"energy, eV": 0.38, "form": "The guest is on a site of Mo, 0.25 Å from its centre. Empty site: Mo (2.9 Å from the guest)."}, "D": {"energy, eV": 0.58, "form": "The guest is on a site of Mo, 0.07 Å from its centre. Empty site: Mo (2.9 Å from the guest)."}, "E": {"energy, eV": 0.51, "form": "The guest lies off the sites, 1.49 Å from the nearest. Empty sites: Mo (1.5 Å from the guest), Mo (1.5 Å from the guest)."}}, "hops": [{"from": "A", "to": "B", "in which": "an atom of Mo moves 2.87 Å", "top, eV": 2.27}, {"from": "B", "to": "C", "in which": "the guest moves 2.5 Å", "top, eV": 0.62}, {"from": "C", "to": "D", "in which": "an atom of Mo moves 3.07 Å", "top, eV": 2.43}, {"from": "D", "to": "E", "in which": "the guest moves 1.47 Å", "top, eV": 0.62}, {"from": "E", "to": "D", "in which": "the guest moves 1.47 Å", "top, eV": 0.62}, {"from": "D", "to": "C", "in which": "an atom of Mo moves 3.07 Å", "top, eV": 2.43}, {"from": "C", "to": "B", "in which": "the guest moves 2.5 Å", "top, eV": 0.62}, {"from": "B", "to": "A", "in which": "an atom of Mo moves 2.87 Å", "top, eV": 2.27}, {"from": "A", "to": "A", "in which": "the guest moves 3.56 Å", "top, eV": 1.17}]}, "run_times": ["r²SCAN relaxation of the perfect supercell, in our DFT code (144 atoms): 133 s on 16 vCPUs (AMD EPYC).", "r²SCAN single points at the full cutoff, on the fine mesh with a search for lower electronic states, and on the coarse mesh, in our DFT code, 2 runs (143 to 144 atoms): 696 to 727 s each on 32 vCPUs (AMD EPYC).", "single points in PBEsol, RPBE, optB86b-vdW, in our DFT code, 2 runs (143 to 144 atoms): 348 to 395 s each on 8 vCPUs (AMD EPYC).", "relaxations of a reference crystal or molecule in each functional, in our DFT code, 8 runs (1 to 12 atoms): 5 to 66 s each on 8 vCPUs (AMD EPYC, Intel Xeon).", "a search for forms and paths with the learned potential PET-OMat-S 1.0, which only proposes structures (143 atoms): 1,030 s on 8 vCPUs (AMD EPYC).", "a stretch of the search for the lowest path, which is many r²SCAN relaxations and elastic bands, in our DFT code (143 atoms): 533 s on one H100.", "r²SCAN single points at the full cutoff, on the fine mesh with a search for lower electronic states, and on the coarse mesh, in our DFT code, 11 runs (143 to 144 atoms): 44 to 62 s each on one H100.", "single points in PBEsol, RPBE, optB86b-vdW, in our DFT code, 2 runs (143 to 144 atoms): 11 to 158 s each on one H100.", "a search for single sites' forms with the learned potential PET-OMat-S 1.0, which only proposes structures, 2 runs (143 to 144 atoms): 120 to 343 s each on 4 vCPUs (AMD EPYC, Intel Xeon).", "r²SCAN relaxations of one site, in our DFT code, 2 runs (143 to 144 atoms): 216 to 1,645 s each on 8 vCPUs (AMD EPYC, AMD EPYC 9755)."]}